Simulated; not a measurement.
{"formula": "In2SnBr6", "space_group": "R3", "property": "Mössbauer parameters", "of": {"nucleus": "119Sn"}, "method": {"name": "r²SCAN+rVV10", "program": "dft", "known_error": "In our tests its isomer shifts missed 27 measured ones by 0.12 mm/s on average, and its splittings were typically a quarter off, and too large for tin(II)."}, "notes": ["The parameters are for atoms at rest. Velocities are for the γ ray of 23.87 keV. The splitting has the sign of eQVzz, for the excited level's tabulated quadrupole moment Q of −132 mb (Stone, IAEA, INDC(NDS)-0833, 2021).", "The isomer shift is against CaSnO₃ or SnO₂, from the density at the nucleus by a straight line that is fitted to the measured shifts of 27 sites. How well it ranks similar crystals hasn't been tested.", "Spin–orbit coupling is left out, which can move the gradients at and beside In and Sn. In our tests it moved some heavy elements' by next to nothing, and Bi's in Bi₂Se₃ by over half.", "The remaining notes are on the crystal's structure and ground state.", "The gap of a halide in r²SCAN+rVV10 is typically 25 to 35% too narrow, by our tests."], "values": {"sites": {"Sn": {"isomer_shift_mm_per_s": 3.93, "quadrupole_splitting_mm_per_s": 0.67, "Vzz_1e21_V_per_m2": -8.1, "asymmetry": 0, "Vzz_axis": "along c"}}}, "structure": {"cell": {"a": 7.441, "c": 18.257}, "sites": [["In", "3a", 0, 0, 0], ["In", "3a", 0, 0, 0.2746], ["Sn", "3a", 0, 0, 0.4766], ["Br", "9b", 0.0155, 0.4445, 0.039], ["Br", "9b", 0.0831, 0.7504, 0.8666]], "relaxed_in": "r²SCAN+rVV10", "starting_structure": "a calculated one from the Alexandria database"}, "ground_state": {"method": "r²SCAN+rVV10", "program": "dft", "energy_above_hull_meV_per_atom": 30, "magnetic_order": "none"}, "notes_on_the_results": {"notes": ["By Löwdin's projections, Sn's valence shell holds 1.93 s and 1.43 p electrons, of which the p orbital along the axis of Vzz holds 0.53 electrons, and the two across it 0.45 each on average. These counts move charge from anions to cations, so they compare only between sites with like neighbours, and to about 0.03 electron. In our tests an imbalance of under 0.2 electron followed the gradient poorly. In a few test crystals an s electron was worth about +3.6 mm/s of shift, and a p electron −0.4."]}, "run_times": {"this_property": ["r²SCAN+rVV10 single point with electric field gradients (9 atoms, 5×5×5 k-mesh): 25 s on 4 vCPUs (Intel Xeon).", "r²SCAN+rVV10 single point (9 atoms, 5×5×5 k-mesh): 31 s on 4 vCPUs (Intel Xeon).", "Together these used 3.7 vCPU-minutes."]}}